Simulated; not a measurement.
{"formula": "Cd4BeTe5", "space_group": "I-4", "property": "refractive index and optical absorption", "method": {"name": "r²SCAN+rVV10 by independent particles, moved to HSE06's gap, without excitons, local fields, phonons or spin–orbit coupling", "program": "dft", "known_error": "In our tests on 54 crystals with direct gaps over 1.2 eV, it missed the refractive index measured below the gap by 3% on average, while Abbe numbers were about a quarter too high, and absorption near the edge was often only half the measured."}, "notes": ["The onsets share the error of HSE06's gap. In our tests on 150 semiconductors to which it gave 1 to 4 eV, HSE06 missed the measured gap by 0.3 eV on average, and was up to about 1 eV too narrow in ionic ones.", "The remaining notes are on the crystal's structure and ground state.", "The gap in r²SCAN+rVV10 is typically 20 to 30% too narrow, by our tests.", "With spin–orbit coupling a gap in r²SCAN+rVV10 is usually too narrow, so it needn't be nearer the real one than the gap without."], "caution": "Some of these results are doubtful; see the notes after them.", "values": {"refractive_index_at_long_wavelengths": 2.69, "electronic_permittivity": 7.23, "refractive_index_at_589_nm": 3.07, "refractive_index_at_589_nm_by_polarisation": {"across c": 3.06, "along c": 3.08}, "birefringence_at_long_wavelengths": 0.014, "birefringence_at_589_nm": 0.018, "abbe_number": null, "onset_of_direct_absorption_at_1_per_μm_eV": 2.02, "onset_above_band_gap_eV": 0.04, "onset_of_direct_absorption_at_10_per_μm_eV": 3.06, "direct_absorption_at_589_nm_per_μm": 2.1, "efficiency_of_an_ideal_solar_cell_0.5_μm_thick_by_direct_absorption_percent": 21.4}, "structure": {"cell": {"a": 9.977, "c": 6.362}, "sites": [["Cd", "8g", 0.1027, 0.2914, 0.4993], ["Be", "2a", 0, 0, 0], ["Te", "2c", 0, 0.5, 0.25], ["Te", "8g", 0.0872, 0.817, 0.7801]], "relaxed_in": "r²SCAN+rVV10", "starting_structure": "a calculated one, made by putting other elements into a structure from the Materials Project or the Crystallography Open Database and relaxing it with the learned potential PET-OMat"}, "ground_state": {"method": "r²SCAN+rVV10", "program": "dft", "energy_above_hull_meV_per_atom": 11, "magnetic_order": "none"}, "notes_on_the_results": {"notes": ["Every transition is moved up by 0.39 eV, which makes the least direct gap 1.98 eV, as in HSE06. That is also its band gap.", "The transition across r²SCAN+rVV10's least direct gap, at Γ, is allowed: its Kane energy 2|p|²/m is 12.50 eV, as a mean over polarisations (12 across c and 13 along c). That is summed over the 3 transitions within about 0.03 eV of the lowest.", "The polarisations' onsets lie close together: their spread, from where one reaches 1 per μm to where all do, is 0.01 eV.", "Up to 9 eV, the mean ε₂, smoothed, has a peak of 15 at 5.0 eV.", "Light of 589 nm lies above the direct gap, so the index there is the real part of a complex one, which we haven't tested and which can change fast with the wavelength. The mean index rises by 0.2069 from 656 to 486 nm, for an Abbe number of 10.0, which doesn't count, since the crystal absorbs at or near those wavelengths.", "Sunlight (AM1.5G) offers 15.0 mA/cm² above the band gap of 1.98 eV, of which a film 500 nm thick on a mirror, with no reflection at its front, absorbs 13.8. With only the radiative loss of a perfect absorber with that gap, a film's efficiency would be 21.4%.", "Spin–orbit coupling, which is left out, narrows the least direct gap by 0.30 eV, and may move the onsets by as much. The absorption at 589 nm could then be much stronger. A solar cell's efficiency could be far from this one."]}, "run_times": {"this_property": ["HSE06 single point (10 atoms, 45 k-points): 16 s on 16 vCPUs (AMD EPYC).", "r²SCAN+rVV10 single point with independent-particle optics, 2 runs (10 atoms, 48 k-points): 30 s (1 k-point for the optics, 20 empty bands) and 5.0 min (56 empty bands) on 4 vCPUs (Intel Xeon 6975P-C).", "Together these used 26 vCPU-minutes."]}}